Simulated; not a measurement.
{"series": "Splitting the dimer of Zn(NH2)Z, in the gas", "what_changes": "the ligand Z", "about": "These values are gathered from the members' own records, and the series may have further members that aren't given here. A pair of members is compared in the methods that have both. The methods disagree on it if two put it in opposite orders, each by more than any stated margin, and it's otherwise too close to tell if one is within that margin. Signs are counted likewise. A percentage is null where the mean size is within the margin. Agreement between methods doesn't show that they're right.", "quantities": [{"quantity": "the reaction's enthalpy at 298 K, in kJ/mol", "methods_and_checks": ["Single points, in Gaussian bases, on PBE0-D3(BJ) structures, with shared vibrational and spin–orbit terms. CCSD(T) is in a triple-zeta basis, with MP2's correction to quadruple zeta. A member may never have been made. The check that follows covers only the members that are marked as within it. On 20 measured enthalpies of splitting dimers (halides of Li, Na, K, Al, Ga, In, Sn and Fe, and Al2Me6), ωB97M-V is off by a mean of 5 kJ/mol (3.1%), and passes the marks that were set beforehand."], "members": [{"member": "ZnH(NH2) (Z = H)", "note": "The dimer is bridged by 2 NH2.", "ωB97M-V": 131.7, "PBE0-D3(BJ)": 134.1, "r²SCAN-D4": 134.9, "ωB97M(2)": 135.7, "CCSD(T)": 146.0}, {"member": "ZnCl(NH2) (Z = Cl)", "note": "The dimer is bridged by 2 NH2.", "ωB97M-V": 162.1, "PBE0-D3(BJ)": 164.2, "r²SCAN-D4": 163.4, "ωB97M(2)": 166.3, "CCSD(T)": 175.7}, {"member": "Zn(NH2)2 (Z = NH2, amido)", "note": "The dimer is bridged by 2 NH2.", "ωB97M-V": 137.5, "PBE0-D3(BJ)": 137.9, "r²SCAN-D4": 136.8, "ωB97M(2)": 141.3, "CCSD(T)": 151.0}], "agreement": {"margin": 4.0, "all methods": {"on_each_member's_sign": {"agree": 3, "disagree": 0}, "on_each_pair's_order": {"agree": 2, "disagree": 0, "too_close_to_tell": 1}}, "PBE0-D3(BJ) against ωB97M-V": {"on_each_member's_sign": {"agree": 3, "disagree": 0}, "on_each_pair's_order": {"agree": 2, "disagree": 0, "too_close_to_tell": 1}, "mean_difference": 1.63, "mean_absolute_difference_as_percent_of_the_mean_size": 1.1, "mean_absolute_difference_in_changes_between_members_as_percent_of_their_mean_size": 6.6}, "r²SCAN-D4 against ωB97M-V": {"on_each_member's_sign": {"agree": 3, "disagree": 0}, "on_each_pair's_order": {"agree": 2, "disagree": 0, "too_close_to_tell": 1}, "mean_difference": 1.27, "mean_absolute_difference_as_percent_of_the_mean_size": 1.2, "mean_absolute_difference_in_changes_between_members_as_percent_of_their_mean_size": 12.8}, "ωB97M(2) against ωB97M-V": {"on_each_member's_sign": {"agree": 3, "disagree": 0}, "on_each_pair's_order": {"agree": 3, "disagree": 0}, "mean_difference": 4.0, "mean_absolute_difference_as_percent_of_the_mean_size": 2.8, "mean_absolute_difference_in_changes_between_members_as_percent_of_their_mean_size": 1.3}, "CCSD(T) against ωB97M-V": {"on_each_member's_sign": {"agree": 3, "disagree": 0}, "on_each_pair's_order": {"agree": 3, "disagree": 0}, "mean_difference": 13.8, "mean_absolute_difference_as_percent_of_the_mean_size": 9.6, "mean_absolute_difference_in_changes_between_members_as_percent_of_their_mean_size": 2.6}}}]}